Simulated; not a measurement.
{"material": "amorphous La₀.₈Sr₀.₂O₁.₄ on GaN", "family": "amorphous insulators on GaN and silicon carbide", "design": {"channel": "GaN", "host": "La", "guest": "Sr", "share": 0.2, "nitrogen": 0}, "what": "one cell of amorphous La₀.₈Sr₀.₂O₁.₄", "formula": "La32Sr8O56", "method": "Quenched from the melt with the learned potential PET-MAD, which also gave the vibrations, and relaxed with its cell in r²SCAN (our DFT code). The gap with vibrations is from one snapshot, so its difference from the gap at rest is noisy. A gap is at Γ. It passes over one filled level for every 20 anions, and up to as many empty ones that are spread over fewer than ten atoms. The optical permittivity is from r²SCAN in VASP.", "check_against_measurements": {"summary": "Barriers for holes were compared with 18 photoemission values from three groups, mostly of simple oxides on GaN. A change of insulator within one group's values was 0.63 eV off, against 1.03 eV for predicting no change, but among the metal oxides alone it was hardly better than predicting no change. Barriers for electrons failed the same check (1.6 eV off, no better than no change), and oxynitrides, the interface's own dipole and the other properties are unchecked.", "properties": {"barrier for holes": {"bar": "missed, with an error in a change of 0.63 eV, where 0.5 was allowed and predicting no change gives 1.03", "least_change_taken_as_resolved": "0.65 eV"}}, "failed": {"barrier for electrons": "an error in a change of 1.63 eV, against a bar of 0.50 and 1.60 for predicting no change"}}, "known_limit": "Against 12 measured cases on GaN and SiC, ten of this method's conduction edges were within about 0.8 eV, as often high as low. MgO's was about 3 eV too low, and that of an oxide of Al and Ti 1.5 eV too high. So a change in the barrier for electrons between insulators was no better than predicting none.", "caveats": ["By our own rule, a cell is partly crystallised if its cations' strongest Bragg peak is over half a perfect crystal's. Glassy ones have 0.15 to 0.4 of it, and some lie between.", "The hybrid's gaps of these glasses can miss those of real films by about 2 eV either way. Silica's is 9.9 eV against a measured 8.9 (Afanas'ev and Stesmans, 2000), and MgO's barriers on GaN are 2.3 eV for holes and 0.1 for electrons, against a measured 1.2 and 2.8 (Supardan and colleagues, 2019)."], "quench_ps": 13.8, "partly_crystallised": false, "density_g_cm3": 5.447, "optical_permittivity_zz": 3.842, "gap_ev": {"r2scan": 3.344, "hse06": 4.313, "dielectric_dependent_pbe0": 5.131, "dielectric_dependent_pbe0_with_vibrations": 4.87}, "cations": {"La": {"anions_around": 5.812, "median_bond_angstrom": 2.424}, "Sr": {"anions_around": 5.5, "median_bond_angstrom": 2.5}}, "largest_force_left_ev_angstrom": 0.05, "structure_from_learned_potential": {"lattice_angstrom": [[12.207, 0.0, 0.0], [0.0, 12.207, 0.0], [0.0, 0.0, 12.207]], "sites_fractional": [["La", 0.1106, 0.442, 0.3685], ["O", 0.6467, 0.0754, 0.2485], ["La", 0.2233, 0.025, 0.793], ["O", 0.3951, 0.0217, 0.4243], ["O", 0.8439, 0.8199, 0.5105], ["O", 0.182, 0.0092, 0.5985], ["La", 0.9239, 0.6956, 0.3879], ["La", 0.9984, 0.9202, 0.5956], ["La", 0.4895, 0.9623, 0.2551], ["La", 0.7048, 0.2878, 0.9045], ["La", 0.5862, 0.5131, 0.0363], ["La", 0.8451, 0.5855, 0.8853], ["La", 0.9852, 0.912, 0.168], ["O", 0.8025, 0.7711, 0.8891], ["O", 0.0951, 0.759, 0.1164], ["O", 0.4267, 0.0518, 0.7367], ["Sr", 0.5505, 0.2421, 0.1688], ["O", 0.8729, 0.201, 0.943], ["La", 0.2079, 0.9809, 0.4102], ["O", 0.6924, 0.479, 0.8774], ["O", 0.7065, 0.3548, 0.1103], ["O", 0.2638, 0.5662, 0.3785], ["O", 0.3565, 0.2669, 0.5678], ["O", 0.9569, 0.4576, 0.7587], ["Sr", 0.3867, 0.7439, 0.7795], ["O", 0.1151, 0.0354, 0.2482], ["La", 0.7626, 0.9611, 0.3853], ["Sr", 0.2449, 0.9909, 0.0991], ["O", 0.3827, 0.125, 0.2005], ["La", 0.7236, 0.8025, 0.0583], ["O", 0.1642, 0.4058, 0.5416], ["O", 0.1783, 0.3846, 0.0006], ["O", 0.8348, 0.9611, 0.0441], ["O", 0.799, 0.3183, 0.5233], ["O", 0.8799, 0.0534, 0.2545], ["La", 0.631, 0.6852, 0.3331], ["O", 0.3584, 0.5638, 0.7042], ["O", 0.3137, 0.8781, 0.9146], ["O", 0.1696, 0.1771, 0.4329], ["Sr", 0.368, 0.4758, 0.5329], ["La", 0.3554, 0.214, 0.3818], ["O", 0.5433, 0.8935, 0.0619], ["Sr", 0.132, 0.5409, 0.6834], ["O", 0.029, 0.5778, 0.2547], ["La", 0.1999, 0.7187, 0.2799], ["O", 0.0716, 0.9032, 0.7739], ["O", 0.8024, 0.8046, 0.2536], ["La", 0.9372, 0.0208, 0.878], ["O", 0.3226, 0.8579, 0.231], ["O", 0.668, 0.2033, 0.7455], ["La", 0.1144, 0.5578, 0.066], ["O", 0.5218, 0.5543, 0.4079], ["O", 0.6105, 0.1478, 0.9974], ["O", 0.4994, 0.3321, 0.3371], ["O", 0.078, 0.8289, 0.3944], ["O", 0.5855, 0.8639, 0.3941], ["O", 0.9636, 0.3382, 0.2718], ["La", 0.0357, 0.3258, 0.8816], ["O", 0.4761, 0.6191, 0.9115], ["O", 0.9215, 0.0646, 0.4895], ["O", 0.5427, 0.804, 0.6811], ["O", 0.5605, 0.4076, 0.6024], ["La", 0.8541, 0.4662, 0.1818], ["O", 0.9989, 0.5738, 0.5146], ["La", 0.3235, 0.4672, 0.8756], ["La", 0.5722, 0.5407, 0.7376], ["La", 0.3973, 0.4976, 0.2562], ["O", 0.1774, 0.6096, 0.8836], ["La", 0.7765, 0.1232, 0.1158], ["Sr", 0.4042, 0.7448, 0.0632], ["O", 0.856, 0.9841, 0.7082], ["La", 0.4834, 0.0256, 0.9258], ["O", 0.4295, 0.3868, 0.0849], ["La", 0.2855, 0.2648, 0.0921], ["La", 0.8607, 0.4823, 0.5972], ["Sr", 0.1271, 0.7966, 0.9242], ["O", 0.9499, 0.4716, 0.0102], ["La", 0.1739, 0.2408, 0.6202], ["O", 0.3213, 0.1196, 0.958], ["O", 0.2599, 0.3474, 0.2672], ["O", 0.6599, 0.0467, 0.5352], ["O", 0.0757, 0.1548, 0.7889], ["O", 0.196, 0.3684, 0.7699], ["O", 0.0725, 0.9751, 0.0049], ["La", 0.9995, 0.1674, 0.343], ["O", 0.7526, 0.6032, 0.6935], ["O", 0.2844, 0.6047, 0.1418], ["O", 0.4932, 0.3762, 0.8316], ["La", 0.7936, 0.1475, 0.6169], ["La", 0.4901, 0.2455, 0.6993], ["La", 0.6428, 0.4025, 0.4347], ["O", 0.5359, 0.6392, 0.1759], ["Sr", 0.7437, 0.8063, 0.6954], ["O", 0.7558, 0.6088, 0.0661], ["O", 0.7713, 0.5497, 0.3666], ["La", 0.506, 0.9512, 0.5697]]}, "structure_after_r2scan": {"lattice_angstrom": [[12.269, -0.06, -0.005], [-0.06, 12.282, -0.131], [-0.005, -0.131, 12.225]], "sites_fractional": [["La", 0.1102, 0.4459, 0.3685], ["O", 0.6482, 0.0742, 0.248], ["La", 0.2238, 0.0232, 0.7921], ["O", 0.3946, 0.0228, 0.423], ["O", 0.8437, 0.8225, 0.51], ["O", 0.1831, 0.0073, 0.5985], ["La", 0.9234, 0.6962, 0.3884], ["La", 0.9962, 0.9256, 0.5957], ["La", 0.4891, 0.9635, 0.2559], ["La", 0.711, 0.2856, 0.9089], ["La", 0.5854, 0.5122, 0.0365], ["La", 0.8444, 0.5823, 0.8857], ["La", 0.9864, 0.9104, 0.168], ["O", 0.8003, 0.7658, 0.8902], ["O", 0.0996, 0.7588, 0.1152], ["O", 0.4285, 0.0511, 0.737], ["Sr", 0.5534, 0.2416, 0.1699], ["O", 0.8755, 0.1989, 0.9422], ["La", 0.2073, 0.9815, 0.4099], ["O", 0.6924, 0.4749, 0.8776], ["O", 0.7055, 0.3572, 0.1123], ["O", 0.2634, 0.569, 0.3811], ["O", 0.3555, 0.2668, 0.5681], ["O", 0.9536, 0.4519, 0.7573], ["Sr", 0.3938, 0.7455, 0.7785], ["O", 0.1155, 0.0341, 0.2476], ["La", 0.7634, 0.9621, 0.3845], ["Sr", 0.2456, 0.9894, 0.0985], ["O", 0.3856, 0.1257, 0.1994], ["La", 0.7224, 0.8006, 0.0577], ["O", 0.158, 0.4023, 0.541], ["O", 0.179, 0.3842, 0.0019], ["O", 0.8362, 0.9582, 0.0432], ["O", 0.7966, 0.3188, 0.5232], ["O", 0.8812, 0.0537, 0.2543], ["La", 0.6313, 0.6852, 0.3332], ["O", 0.3533, 0.5669, 0.7049], ["O", 0.3127, 0.8756, 0.9126], ["O", 0.169, 0.1736, 0.4335], ["Sr", 0.3672, 0.4751, 0.5346], ["La", 0.3531, 0.2154, 0.3789], ["O", 0.5421, 0.8915, 0.061], ["Sr", 0.13, 0.5384, 0.6832], ["O", 0.03, 0.5807, 0.2562], ["La", 0.2006, 0.7193, 0.2796], ["O", 0.0718, 0.8991, 0.771], ["O", 0.8044, 0.8063, 0.2538], ["La", 0.9409, 0.0208, 0.8788], ["O", 0.3225, 0.8589, 0.2299], ["O", 0.6686, 0.2102, 0.746], ["La", 0.113, 0.5578, 0.0665], ["O", 0.5234, 0.5563, 0.409], ["O", 0.6116, 0.1469, 0.9967], ["O", 0.4989, 0.3328, 0.3383], ["O", 0.0766, 0.8295, 0.3908], ["O", 0.5861, 0.8651, 0.3913], ["O", 0.9633, 0.3391, 0.2722], ["La", 0.0364, 0.3265, 0.8813], ["O", 0.4782, 0.6203, 0.9116], ["O", 0.9233, 0.0696, 0.4901], ["O", 0.5461, 0.8106, 0.6798], ["O", 0.5571, 0.4093, 0.6019], ["La", 0.8538, 0.4646, 0.1818], ["O", 0.9984, 0.5775, 0.5157], ["La", 0.3198, 0.471, 0.8746], ["La", 0.5734, 0.5376, 0.7407], ["La", 0.3965, 0.4985, 0.2587], ["O", 0.1696, 0.606, 0.8858], ["La", 0.7762, 0.1169, 0.1159], ["Sr", 0.403, 0.7427, 0.0637], ["O", 0.8555, 0.9876, 0.7095], ["La", 0.4827, 0.0245, 0.9259], ["O", 0.4344, 0.3862, 0.0891], ["La", 0.2894, 0.2664, 0.0894], ["La", 0.8618, 0.4822, 0.5955], ["Sr", 0.127, 0.795, 0.9212], ["O", 0.9477, 0.4694, 0.0102], ["La", 0.1753, 0.2393, 0.62], ["O", 0.3219, 0.117, 0.9577], ["O", 0.2595, 0.3475, 0.2679], ["O", 0.6609, 0.0502, 0.5348], ["O", 0.0775, 0.1523, 0.7902], ["O", 0.1943, 0.3687, 0.7695], ["O", 0.0734, 0.972, 0.0049], ["La", 0.0006, 0.1693, 0.3421], ["O", 0.7523, 0.6019, 0.6937], ["O", 0.2842, 0.6026, 0.1431], ["O", 0.4851, 0.3788, 0.83], ["La", 0.7938, 0.1501, 0.6177], ["La", 0.4902, 0.2465, 0.6998], ["La", 0.6418, 0.4055, 0.435], ["O", 0.5325, 0.6386, 0.1778], ["Sr", 0.7451, 0.8051, 0.6957], ["O", 0.7547, 0.6088, 0.0675], ["O", 0.7709, 0.5508, 0.3643], ["La", 0.5076, 0.9545, 0.5687]]}, "run_times": ["r²SCAN and HSE06 on the channel's crystal in our DFT code (4 atoms): 11 s on 16 vCPUs (Intel Xeon).", "melt, quench and vibrations of the glass with PET-MAD, 6 runs (96 atoms): 636 to 1,810 s each on 4 vCPUs (AMD EPYC, Intel Xeon).", "r²SCAN relaxation of the glass in our DFT code, 6 runs (96 atoms): 175 to 1,143 s each on 16 vCPUs (Intel Xeon).", "levels of the glass in our DFT code, once with HSE06 and twice with dielectric-dependent PBE0, 6 runs (96 atoms): 514 to 843 s each on 16 vCPUs (Intel Xeon).", "melt and quench of the insulator on the channel with PET-MAD, 10 runs (273 atoms): 1,053 to 2,240 s each on 16 vCPUs (AMD EPYC).", "r²SCAN relaxation of the stack in our DFT code, 10 runs (363 atoms): 537 to 1,832 s each on 16 vCPUs (AMD EPYC, Intel Xeon)."]}